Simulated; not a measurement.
{"formula": "K2ThCl8", "space_group": "C2/m", "property": "band gap", "method": {"name": "HSE06, without phonons or spin–orbit coupling, but for the values that name the coupling", "program": "dft"}, "notes": ["The change that spin–orbit coupling makes to the gap is from HSE06 made self-consistent with it.", "Coordinates of k are in the reciprocal axes of the conventional cell."], "structure": {"cell": {"a": 11.21, "b": 9.184, "c": 7.962, "beta": 115.53}, "sites": [["K", "4i", 0.2668, 0, 0.62], ["Th", "2a", 0, 0, 0], ["Cl", "4i", 0.2346, 0, 0.9823], ["Cl", "4i", 0.4266, 0, 0.3661], ["Cl", "8j", 0.0915, 0.1979, 0.2759]], "relaxed_in": "r²SCAN+rVV10", "starting_structure": "a calculated one from the Alexandria database"}, "values": {"band_gap_eV": 4.42, "gap_type": "direct", "valence_top_at": "zone-boundary point k = (0, 0, 0.5)", "conduction_bottom_at": "zone-boundary point k = (0, 0, 0.5)", "least_direct_gap_eV": 4.42, "band_gap_with_spin_orbit_eV": 4.42, "least_direct_gap_with_spin_orbit_eV": 4.42}, "ground_state": {"method": "r²SCAN+rVV10", "program": "dft", "energy_above_hull_meV_per_atom": 68, "band_gap_eV": 3.25, "band_gap_with_spin_orbit_eV": 3.24, "magnetic_order": "none"}, "notes_on_the_results": {"on_the_method": {"known_error": "In our tests on ten ionic halides to which it gave 4 to 6 eV, HSE06 was 1.1 to 2.6 eV narrower than the measured band gap."}}, "run_times": {"this_property": ["HSE06 single point with band energies, 2 runs (11 atoms): 8 s (12 k-points, bands at 1 k-point) and 15 s (18 k-points, bands at 4 k-points) on 16 vCPUs (AMD EPYC).", "HSE06+SOC single point with band energies (11 atoms, 12 k-points, bands at 1 k-point): 53 s on 16 vCPUs (AMD EPYC).", "Together these used 20 vCPU-minutes."]}}